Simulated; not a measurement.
{"fragment": "RhCp(CO)2", "formula": "RhC7H5O2", "abbreviations": {"Cp": "cyclopentadienyl, C5H5"}, "face": "Rh(100)", "about": "Part of a network of reactions for the thermal atomic layer deposition of Rh on itself. The slab was cut from the crystal at rev-vdW-DF2's lattice (a = 3.811 Å), and is 7.6 Å thick, with its lowest 60% of atoms held. In rev-vdW-DF2 its surface energy is 14% above that of the lowest face that was tried, (111). In rev-vdW-DF2's tests of this slab with Cl, CO and an adatom, a finer k-mesh than the energies' moved an energy of adsorption by up to 0.01 eV (0.6%), a wider cell (where the site was the same) by 0.007 eV (0.4%), and more held layers by 0.02 eV (1.1%), where the percentages are of those energies' mean size.", "method": "Plane-wave PAW DFT. rev-vdW-DF2 made the structures and vibrations, from starts that learned potentials proposed, and r²SCAN+rVV10, optB88-vdW and RPBE are single points on those structures. optB88-vdW is close kin to rev-vdW-DF2, so their agreement shows little, and RPBE has no dispersion, so it binds large fragments too weakly. A star marks what is adsorbed. Each fragment is alone in its cell on a clean face, where a film that grows is crowded and rough. Energies are electronic, with no zero-point energy unless they say so. The slab is Rh125, with its lowest 75 atoms held, in a cell of 1.82 nm² by 25 Å, with a dipole correction. Its k-mesh is 2×2 shifted for structures and 3×3 shifted for energies, which are extrapolated from a Gaussian smearing of 0.2 eV. Each energy had a search for lower electronic states. rev-vdW-DF2's also tested for a magnet, and the other methods have spin only where it found one. Free molecules and solids were relaxed in rev-vdW-DF2 too, in cells and meshes of their own, and each method has one cutoff for them and the slab. Atoms count as bonded within 1.22 times the sum of their covalent radii plus 0.1 Å, and hollows of different stacking aren't told apart. Wavenumbers are with the slab held still, so by the reduced mass the stretch of a bond to one of its atoms is too low, by up to about half where that atom is much the lighter.", "search": "The learned potential PET-MAD relaxed 112 starts, which were made by bringing the free molecule down onto the face, and as that could put its centre on the slab, 72 more that were docked. It then tried 96 changes to the lowest. Another learned potential relaxed 144 more starts. DFT relaxed 5 of the proposed structures. Its state came from none of those searches' starts, but from a second search or a saddle's descent.", "known_errors": ["Against 9 binding energies of H, O and small molecules on Ru, Rh and Ir, derived from measurements, the mean absolute error was 0.33 eV (29% of the mean size) in rev-vdW-DF2, 0.49 (43%) in r²SCAN+rVV10, 0.33 (29%) in optB88-vdW and 0.29 (25%) in RPBE. In rev-vdW-DF2, all of them were too strong. RPBE's error is mostly that of NH₃ and two alkanes, which it binds too weakly or not at all. In rev-vdW-DF2, 7 differences between them of over 0.2 eV (0.61 on average) were 25% off, and 100% had the right sign. So rev-vdW-DF2 missed our pass mark (0.2 eV and 25%, with differences under 50% off and 85% right in sign). Trends between faces are barely tested. No measured case had a halogen, a precursor or a large ligand, or was on Mo or a compound.", "In all 26 whole reactions that were checked against tabulated enthalpies (of metal halides, carbonyls and RuO₄), all four methods put the way from the gaseous precursor to the film too far uphill, by a mean 1.6 to 1.9 eV a molecule (47% to 57% of the mean size). Their spread doesn't show this error, and how it's shared among the steps is unknown.", "A random 75 early fragments were searched again, about three times as hard and from another seed. In rev-vdW-DF2 that found a state over 0.1 eV lower (3% of a mean formation energy) in 6 of them, by at most 0.8 eV. The larger ones among them had had about 50 to 65 starts on PET-MAD, where later ones have 112."], "first_starts_that_became_something_else_on_PET-MAD": {"Rh(cyclo[CCHCHCHCH])(CO)2* + H*": 3, "RhCp(CO)* + CO*": 1}, "adsorption_energy_eV": {"reaction": "RhCp(CO)2(g) → RhCp(CO)2*", "rev-vdW-DF2": -4.12, "r²SCAN+rVV10": -4.75, "optB88-vdW": -3.96, "RPBE": -1.67, "range": "3.08 eV, 85% of their mean size (0.79 eV without RPBE)", "signs": "agree"}, "formation_energy_eV": {"reaction": "Rh(solid) + 7 CH4(g) + 2 H2O(g) → RhCp(CO)2* + 13.5 H2(g)", "rev-vdW-DF2": 6.04, "r²SCAN+rVV10": 6.69, "optB88-vdW": 6.01, "RPBE": 8.92, "range": "2.91 eV, 42% of their mean size (0.68 eV without RPBE)", "signs": "agree"}, "desorption": {"about": "Whole, by detailed balance with an ideal gas, assuming that every collision sticks with no barrier, on 15 sites a nm². It may react sooner. The adsorbate's atoms vibrate harmonically on a rigid slab, with imaginary modes and those under 50 cm⁻¹ raised to that, which understates the entropy of what is loosely bound.", "°C": [200, 300, 400], "rev-vdW-DF2_zero_point_change_on_adsorbing_eV": -0.14, "free_energy_of_adsorption_at_10_Pa_eV": {"rev-vdW-DF2": [-2.75, -2.44, -2.15], "r²SCAN+rVV10": [-3.37, -3.07, -2.77], "optB88-vdW": [-2.59, -2.28, -1.98], "RPBE": [-0.29, 0.01, 0.31]}, "log10_rate_constant_per_s": {"rev-vdW-DF2": [-25.5, -17.8, -12.4], "r²SCAN+rVV10": [-32.2, -23.3, -17.1], "optB88-vdW": [-23.8, -16.4, -11.2], "RPBE": [0.6, 3.8, 6.0], "range": [32.8, 27.1, 23.1], "range_without_RPBE": [8.4, 6.9, 5.9]}}, "in_rev-vdW-DF2": {"bonded": "Rh to 4 Rh; C to 1 Rh (×5); C to 2 Rh", "bonds_to_the_slab_Å": {"Rh1–Rh(s)": [2.56, 2.65, 2.66, 2.7], "C2–Rh(s)": [2.12], "C4–Rh(s)": [2.32], "C8–Rh(s)": [2.34], "C10–Rh(s)": [2.09], "C12–Rh(s)": [2.0], "C14–Rh(s)": [2.03, 2.15]}, "own_bonds_Å": {"C2–C4": 1.46, "Rh1–C6": 2.06, "C4–C6": 1.47, "C6–C8": 1.47, "C2–C10": 1.48, "C8–C10": 1.47, "Rh1–C12": 2.03, "C12–O13": 1.18, "Rh1–C14": 2.06, "C14–O15": 1.2}, "bader_charge_e": -0.6, "bader_charges_e": {"Rh1": 0.25, "C2": -0.09, "C4": -0.09, "C6": -0.12, "C8": -0.1, "C10": -0.09, "C12": 0.8, "O13": -1.09, "C14": 0.69, "O15": -1.08}, "work_function_eV": {"clean": 5.37, "with_it": 5.14}, "d_band_centre_of_the_bonded_atoms_when_clean_eV": -1.69, "largest_move_of_a_slab_atom_Å": 0.34, "wavenumbers_cm-1": "44 95 102 115 136 149 154 164 184 205 263 274 294 333 351 379 394 414 422 526 588 728 742 754 772 782 874 884 894 917 964 991 1017 1192 1232 1247 1286 1317 1651 1812 2697 3002 3015 3084 3094", "poses_and_their_eV_above_it_on_the_structures_mesh": [["Rh to 4 Rh; C to 1 Rh (×5); C to 2 Rh", 0.0], ["Rh to 4 Rh; C to 1 Rh (×4); C to 2 Rh", 0.19], ["Rh to 4 Rh; C to 1 Rh (×5)", 0.2], ["Rh to 4 Rh; C to 1 Rh (×4); H to 1 Rh", 0.33], ["Rh to 4 Rh; C to 2 Rh (×2)", 0.38]], "structure_Å": "Rh1 0.00 0.00 1.84; C2 4.10 0.80 2.04; H3 4.95 1.33 2.48; C4 2.73 1.26 2.29; H5 2.54 2.22 2.77; C6 1.91 0.08 2.59; H7 1.28 0.07 3.53; C8 2.68 -1.11 2.22; H9 2.46 -2.08 2.64; C10 4.08 -0.68 2.01; H11 4.90 -1.25 2.46; C12 -1.58 -1.25 2.08; O13 -2.22 -1.69 2.97; C14 -0.06 2.05 1.64; O15 -0.13 2.85 2.53; Rh(s) -1.32 -1.34 0.10; Rh(s) -1.21 1.54 0.04; Rh(s) 1.59 -1.28 0.15; Rh(s) 1.57 1.58 0.31; Rh(s) 4.23 1.46 0.03; Rh(s) 4.23 -1.22 0.00"}, "notes_on_the_results": {"doubts": ["It has a ring that lies on the slab, and holds its Rh by only one carbon, so it's well on the way to splitting."]}, "run_times": ["a search for a fragment's poses with the learned potential PET-MAD (140 atoms): 3,087 s on 16 vCPUs (Intel Xeon).", "relaxations with a learned potential, and not DFT (140 atoms): 57 s on one shared H100.", "rev-vdW-DF2 relaxation of a slab, 6 runs (125 to 140 atoms): 209 to 1,390 s each on 16 vCPUs (AMD EPYC, Intel Xeon).", "a run of the DFT code that needed more memory, 2 runs (125 to 140 atoms): 330 to 912 s each on 16 vCPUs (AMD EPYC, Intel Xeon).", "rev-vdW-DF2 single point on a slab, with a search for lower electronic states, 2 runs (125 to 140 atoms): 969 to 1,073 s each on 32 vCPUs (Intel Xeon).", "r²SCAN+rVV10 single point on a slab, with a search for lower electronic states, 2 runs (125 to 140 atoms): 561 to 665 s each on 16 vCPUs (AMD EPYC, Intel Xeon).", "optB88-vdW single point on a slab, with a search for lower electronic states, 2 runs (125 to 140 atoms): 151 to 211 s each on 16 vCPUs (AMD EPYC).", "RPBE single point on a slab, with a search for lower electronic states, 2 runs (125 to 140 atoms): 150 to 285 s each on 16 vCPUs (AMD EPYC, Intel Xeon).", "rev-vdW-DF2 single point on a slab, with a search for lower electronic states (125 atoms): 210 s on 16 vCPUs (Intel Xeon).", "rev-vdW-DF2 force constants of an adsorbate by finite differences in the DFT code, 3 runs (140 atoms): 2,001 to 3,156 s each on 16 vCPUs (AMD EPYC, Intel Xeon)."]}